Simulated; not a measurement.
{"formula": "YIrAl11", "space_group": "C2/m", "property": "optical response and colour of a metal", "method": {"name": "r²SCAN", "program": "dft", "known_error": "In our tests on 21 metals, its reflectance near 633 nm missed the measured one by 4 percentage points in the median, but by 19 to 28 in copper, TiN and AuAl₂, and in an earlier test by 38 in VN."}, "notes": ["The spectrum is that of independent particles, without local fields or spin–orbit coupling. The free electrons' damping isn't calculated, but taken as 0.1 eV. The transitions between bands are smeared by 0.1 eV, and their lifetimes, which would smooth peaks and dips, are left out.", "A reflectance is a flat surface's at normal incidence, and the colour is that of its mirror reflection in daylight. They and ε are means over polarisations. The film is free-standing and has that mean ε, and the sunlight is AM1.5G. The sphere is far smaller than the wavelength, and a value for a range is a mean over photon energy.", "The lowest plasmon is taken as the first energy at which ε₁ rises through zero with an ε₂ under 2, or under 5 if that zero is sharp. The strongest peak of energy loss can lie far higher. Over 8 eV ε₁ often grazes zero, so the plasmon can be many eV wide, and another zero could have counted. Its energy hasn't been tested against measurement."], "structure": {"cell": {"a": 5.169, "b": 12.592, "c": 7.09, "beta": 110.33}, "sites": [["Y", "2a", 0, 0, 0], ["Ir", "2d", 0, 0.5, 0.5], ["Al", "2c", 0, 0, 0.5], ["Al", "4e", 0.25, 0.25, 0], ["Al", "8j", 0.1086, 0.3913, 0.2247], ["Al", "8j", 0.1816, 0.1745, 0.3578]], "relaxed_in": "r²SCAN", "starting_structure": "a guess, made by putting other elements into a known structure and scaling its cell"}, "values": {"unscreened_plasma_energy_of_free_electrons_eV": 5.47, "least_unscreened_plasma_energy_over_polarisations_eV": 4.52, "polarisation_of_plasmon_and_onset": "in the direction in which the crystal conducts best", "lowest_plasmon_eV": 16.36, "interband_onset_eV": null, "reflectance_percent": {"450 nm": 69, "550 nm": 72, "633 nm": 74, "650 nm": 74}, "permittivity_at_633_nm": {"ε1": -20, "ε2": 29}, "interband_ε2": {"0.5 eV": 157, "0.75 eV": 99, "1 eV": 69, "1.25 eV": 54, "1.5 eV": 44, "2 eV": 28, "3 eV": 17, "5 eV": 6.1}, "plasmonic_quality_−ε1/ε2_at_633_nm": 0.68, "colour_CIELAB": {"L*": 88, "a*": 1, "b*": 2, "C*": 2}, "sunlight_absorbed_by_an_opaque_piece_percent": 25, "daylight_through_a_10_nm_film_percent": 14, "width_of_hyperbolic_range_eV": 0.0, "absorption_of_a_small_sphere_in_water_um2_per_um3": {"400 to 700 nm": 9.2, "700 to 1350 nm": 2.3}, "mean_interband_ε2_from_800_to_2500_nm": 78}, "ground_state": {"method": "r²SCAN", "program": "dft", "energy_above_hull_meV_per_atom": 75, "magnetic_order": "none"}, "notes_on_the_results": {"notes": ["The free electrons' plasma energy is 5.47 eV (6.3 at 32° from c, 5.4 at 12° from a and 4.5 along b). The plasmon is given for light polarised in the direction in which the crystal conducts best. With the transitions between bands, the lowest plasmon lies at 16.36 eV, where that polarisation's ε₁ rises through zero and ε₂, with the free electrons' part, is 0.21.", "For light polarised in the direction in which the crystal conducts best, the ε₂ of the transitions between bands is already over 1 at 0.3 eV, the lowest energy that is looked at, so no onset is given. A clear window, in which it stays under 1 just above the plasmon, is looked for only where the plasmon lies under 5 eV.", "At 633 nm, depending on the polarisation, the reflectance runs from 70 to 77%, a contrast of 7 points.", "The absorption of a small sphere of it in water has no strong, clear peak between 0.5 and 5 eV, but rises to 61 μm² per μm³ by 5 eV. The sphere's plasmon needs ε₁ near −3.5 and a small ε₂."]}, "run_times": {"this_property": ["r²SCAN single point with independent-particle optics (13 atoms, 324 k-points, 108 bands, k·p interpolation between the k-points): 41 s on 16 vCPUs (AMD EPYC)."]}}